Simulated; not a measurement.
{"formula": "KLi2NpI6", "space_group": "R3", "property": "effective masses", "method": {"name": "r²SCAN+rVV10 without spin–orbit coupling or phonons, as the bare bands' conductivity masses, averaged over each edge's carriers at 300 K", "program": "The DFT code and BoltzTraP2 26.3.1"}, "notes": ["A carrier's mass is the harmonic mean over directions.", "The distance to the next band is the least at one k-point, among the states within 0.1 eV of the edge.", "A density-of-states mass is that of one band with both spins which would hold as many carriers.", "The moments are held in their order, which a real crystal may have lost at 300 K. Another order, even of nearly the same energy, can halve or double a heavy mass.", "Values are capped at 50 mₑ. A heavier mass is only rough, and the interpolation's noise can make it far too light.", "In reality an actinide's 5f bands are much changed by spin–orbit coupling and by correlation, which are left out, so the figures for any edge that is made of them are only a rough guide.", "Coordinates of k are in the reciprocal axes of the conventional cell.", "The remaining notes are on the crystal's structure and ground state.", "A partly filled 5f shell has several states in r²SCAN, and a calculation can end in one that is up to 0.1 eV per atom above the lowest, with another gap and another ranking of the magnetic orders.", "The ground state's moments on neptunium are the spins alone, without the orbital moments that spin–orbit coupling brings. The real moments on neptunium, and their order, may be quite different, or they may vanish.", "r²SCAN puts the filled 5f levels of neptunium too high and the empty ones too low, so the real gap may be much wider than r²SCAN's, as it was by 1.5 to 2 eV in our tests of three dioxides.", "r²SCAN+rVV10 can choose the wrong magnetic order, or give one to a crystal that really has none."], "caution": "Some of these results are doubtful; see the notes after them.", "values": {"electron_mass_mₑ": "over 50", "electron_masses_by_direction_mₑ": {"in the ab plane": "over 50", "along c": "over 50"}, "electron_density_of_states_mass_mₑ": 21, "effective_density_of_conduction_states_at_300_K_per_cm3": 2.3e+21, "conduction_bottom_at": "near k = (0.26, 0.04, 1.5)", "distance_to_the_next_conduction_band_of_its_spin_eV": 0.05, "distance_to_the_conduction_bottom_of_the_other_spin_eV": 0.81, "hole_mass_mₑ": 17, "hole_masses_by_direction_mₑ": {"in the ab plane": 38, "along c": 7.9}, "hole_density_of_states_mass_mₑ": 6.9, "effective_density_of_valence_states_at_300_K_per_cm3": 4.6e+20, "valence_top_at": "Γ", "distance_to_the_next_valence_band_of_its_spin_eV": 0.06, "distance_to_the_valence_top_of_the_other_spin_eV": 1.1}, "structure": {"cell": {"a": 7.817, "c": 21.354}, "sites": [["K", "3a", 0, 0, 0], ["Li", "3a", 0, 0, 0.1978], ["Li", "3a", 0, 0, 0.703], ["Np", "3a", 0, 0, 0.5153], ["I", "9b", 0.0029, 0.3544, 0.4465], ["I", "9b", 0.0696, 0.7337, 0.2776]], "relaxed_in": "r²SCAN+rVV10", "starting_structure": "a calculated one from the Alexandria database"}, "ground_state": {"method": "r²SCAN+rVV10", "program": "dft", "energy_above_hull_meV_per_atom": 51, "magnetic_order": "ferromagnetic", "kind_of_order_is_decided_in_this_method": false}, "notes_on_the_results": {"notes": ["Electrons, whose edge lies at a point near k = (0.26, 0.04, 1.5): 370 mₑ in the ab plane and 280 along c, with a harmonic mean of 340. Their density-of-states mass, that of one band with both spins which would hold as many carriers as all their valleys do, is 20.6 mₑ. At the edge's own wavevector, the next band of its spin lies 0.06 eV higher. Among the states within 0.1 eV of the edge, that vertical distance falls to about 0.05 eV. The other spin's edge lies about 0.81 eV higher.", "HSE06 puts the conduction bottom at zone-boundary point k = (0, 0.5, 1), so the electrons' masses may differ from these.", "The gap of these bands, 1.89 eV, is well under HSE06's, 3.58, so their edges may be other states than the real ones, or have other shapes.", "The remaining notes are on the crystal's structure and ground state.", "The magnetic order is undecided, since the lowest states are too close to rank with confidence. The spins lie 7.8 Å or more apart and hardly couple, so they would be paramagnetic at all but the lowest temperatures.", "The gap depends on the order: in r²SCAN+rVV10 and on the same k-points, another state, with opposed spins and no net moment, has a gap that is 0.06 eV wider."], "on_the_method": {"known_error": "We have no test on magnets or on bands as narrow as its electrons' and holes', whose masses depend strongly on the functional, and whose real carriers often hop as small polarons."}}, "run_times": {"this_property": ["r²SCAN+rVV10 single point with band energies, 5 runs (10 atoms, 100 k-points, spin-polarised): from 1.7 min (bands at 30 k-points) to 4.5 min (bands at 320 k-points) on 16 vCPUs (Intel Xeon), summing to 13 min.", "BoltzTraP2, band interpolation and Boltzmann transport (10 atoms, 7 bands, 48 irreducible k-points): 5 s on 4 vCPUs (AMD EPYC).", "Together these used 3.5 vCPU-hours."]}}